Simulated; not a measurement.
{"formula": "V4Pt2CN", "space_group": "P-3m1", "property": "relaxed structure and formation energy", "method": {"name": "r²SCAN", "program": "dft", "known_error": "On magnetic metals in our tests, it missed measured formation enthalpies by 0.08 eV per atom and volumes by 2% on average. Its competing phases and elements may have used any of our builds. Put on one zero, their energies agreed within 0.13 meV per atom in nine of ten, but about one magnetic run in fifty ended in another state."}, "notes": ["A learned potential took the relaxation's first steps, and DFT finished it. No distortion of lower symmetry was looked for, except any that an order of spins or orbitals brings, so the crystal may be unstable against one.", "The values with spin–orbit coupling rest on a further run, with no atom moved and the spins started along c. All the others leave it out.", "The hull is built from a list of measured and predicted phases of these elements, in the same method. Most of those were relaxed by a learned potential and then loosely by DFT, which in a few left the potential's cell as it was.", "In our tests the cohesive energies of 22 transition metals missed by 0.4 eV per atom on average, and a compound carries its elements' errors in proportion.", "The states at the Fermi level are averaged over about 0.1 eV.", "A label such as V1 counts that element's sites, in the structure's order.", "The formation energy is relative to bcc V, fcc Pt, graphite and N₂ molecules.", "Our list of phases has no other structure of this formula, so none was compared."], "caution": "Some of these results are doubtful; see the notes after them.", "values": {"formation_energy_eV_per_atom": -0.792, "energy_above_hull_meV_per_atom": 46, "cohesive_energy_eV_per_atom": 6.1, "band_gap_eV": 0.0, "states_at_fermi_level_per_eV_per_atom": 0.62, "unenhanced_sommerfeld_coefficient_mJ_per_K2_per_mol_of_atoms": 1.46, "density_g_per_cm3": 11.05, "volume_Å3_per_atom": 11.64, "magnetic_order": "antiferromagnetic", "kind_of_order_is_decided_in_this_method": false, "net_moment_μB_per_formula_unit": 0.0, "formation_energy_with_spin_orbit_eV_per_atom": -0.79, "band_gap_with_spin_orbit_eV": 0.0, "states_at_fermi_level_with_spin_orbit_per_eV_per_atom": 0.62, "dimensions_of_bonding": 3, "is_polar": false, "nearest_neighbours_Å": {"V–N": 1.98, "V–C": 2.0, "V–Pt": 2.72}, "neighbours": {"V1": "3 C at 2.00 Å, 3 Pt at 2.72 Å and 9 V (3 at 2.77 and 6 at 2.88 Å)", "V2": "3 N at 1.98 Å, 9 V (3 at 2.71 and 6 at 2.88 Å) and 3 Pt at 2.72 Å", "Pt": "6 V at 2.72 Å and 6 Pt at 2.88 Å [anticuboctahedron]", "C": "6 V at 2.00 Å [CV₆ octahedron]", "N": "6 V at 1.98 Å [NV₆ octahedron, angles 87 to 93°]"}, "lowest_mixture_of_other_formulas": [{"formula": "VPt", "space_group": "Pmma", "share_of_atoms": 0.4, "formation_energy_eV_per_atom": -0.678, "structure_is_from": "the Materials Project"}, {"formula": "V6C5", "space_group": "P3_112", "share_of_atoms": 0.275, "formation_energy_eV_per_atom": -0.662, "structure_is_from": "the Materials Project"}, {"formula": "VN", "space_group": "P-6m2", "share_of_atoms": 0.25, "formation_energy_eV_per_atom": -1.355, "structure_is_from": "the Materials Project"}, {"formula": "VPt2", "space_group": "Immm", "share_of_atoms": 0.075, "formation_energy_eV_per_atom": -0.615, "structure_is_from": "the Materials Project"}], "energy_above_that_mixture_meV_per_atom": 46}, "structure": {"cell": {"a": 2.88, "c": 12.966}, "sites": [["V", "2d", "1/3", "2/3", 0.0852], ["V", "2d", "1/3", "2/3", 0.4175], ["Pt", "2d", "1/3", "2/3", 0.7485], ["C", "1a", 0, 0, 0], ["N", "1b", 0, 0, 0.5]], "relaxed_in": "r²SCAN", "before_relaxation": {"source": "a calculated one, made by putting other elements into a structure from the Materials Project or the Crystallography Open Database and relaxing it with the learned potential PET-OMat", "space_group": "P-3m1", "cell": {"a": 2.896, "c": 13.024}, "sites": [["V", "2d", "1/3", "2/3", 0.0852], ["V", "2d", "1/3", "2/3", 0.4177], ["Pt", "2d", "1/3", "2/3", 0.7484], ["C", "1a", 0, 0, 0], ["N", "1b", 0, 0, 0.5]]}}, "notes_on_the_results": {"notes": ["Through its 3 C, V1 shares edges with 3 V, and corners with 9 V (V–C–V 92 to 180°). Through its 3 N, V2 shares edges with 3 V, and corners with 9 V (V–N–V 93 to 180°). That count leaves out Pt.", "The magnetic order is undecided, since the lowest states are too close to rank with confidence. DFT often gives a metal weak moments that the real one lacks, so this one's may not be real."]}, "run_times": {"relaxation_and_ground_state": ["The learned potential PET-OMat, first guess at the structure, which DFT may not use (8 atoms): 14 s on 4 vCPUs (AMD EPYC).", "r²SCAN single point, 12 runs (8 atoms): from 7 s (432 k-points, light settings) to 38 s (972 k-points, spin-polarised) on 4 vCPUs (AMD EPYC), summing to 3.1 min.", "r²SCAN single point, 4 runs (16 atoms, spin-polarised, light settings): from 9 s (225 k-points) to 25 s (288 k-points) on 16 vCPUs (AMD EPYC), summing to 79 s.", "r²SCAN relaxation, 6 runs (8 atoms, spin-polarised): from 9 s (441 k-points, 4 steps) to 23 s (972 k-points, 4 steps) on 16 vCPUs (AMD EPYC), summing to 81 s.", "r²SCAN single point with band energies (8 atoms, 972 k-points, bands at 231 k-points, spin-polarised): 22 s on 16 vCPUs (AMD EPYC).", "r²SCAN single point with density of states (8 atoms, 225 k-points, 1,800-point k-mesh for the density of states, spin-polarised): 15 s on 16 vCPUs (AMD EPYC).", "r²SCAN+SOC single point with density of states (8 atoms, 225 k-points, 1,800-point k-mesh for the density of states): 40 s on 16 vCPUs (AMD EPYC).", "Together these used 77 vCPU-minutes."]}}